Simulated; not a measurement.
{"formula": "NpNb2O8", "space_group": "C2/m", "property": "relaxed structure and formation energy", "method": {"name": "r²SCAN", "program": "dft", "known_error": "On compounds of Pa to Cm in our tests, with or without rVV10, it missed over 50 measured formation enthalpies by 0.07 to 0.08 eV per atom and 147 volumes by 2.2% on average."}, "notes": ["A learned potential took the relaxation's first steps, and DFT finished it. No distortion of lower symmetry was looked for, except any that an order of spins or orbitals brings, so the crystal may be unstable against one.", "The values with spin–orbit coupling rest on a further run, with no atom moved and the spins started along c. All the others leave it out. With Pa to Cm we haven't tested the coupling's effect on the formation energy against measurement, and it can differ much between functionals and between programs.", "The hull is built from a list of measured and predicted phases of these elements, in the same method. Most of those were relaxed by a learned potential and then loosely by DFT, which in a few left the potential's cell as it was.", "In our tests the cohesive energies of 22 transition metals missed by 0.4 eV per atom on average, and a compound carries its elements' errors in proportion.", "In our tests the cohesive energies of Th to Cm missed by up to 1 eV per atom.", "A label such as O1 counts that element's sites, in the structure's order.", "The formation energy is relative to α-Np, bcc Nb and O₂ molecules.", "Our list of phases has no other structure of this formula, so none was compared.", "A partly filled 5f shell has several states in r²SCAN, and a calculation can end in one that is up to 0.1 eV per atom above the lowest, with another gap and another ranking of the magnetic orders.", "The moments on neptunium are the spins alone, without the orbital moment, which opposes the spin and is usually as large or larger. The real moments on neptunium, and their order, may be quite different, or they may vanish.", "Neptunium has no stable isotope, so this crystal is radioactive.", "Its gap is called direct or indirect in the zone of the magnetic cell, which is twice as large as the crystal's primitive cell and folds its bands. r²SCAN puts the filled 5f levels of neptunium too high and the empty ones too low, so the real gap may be much wider than r²SCAN's, as it was by 1.5 to 2 eV in our tests of three dioxides.", "With spin–orbit coupling a gap in r²SCAN is usually too narrow, so it needn't be nearer the real one than the gap without.", "r²SCAN can choose the wrong magnetic order, or give one to a crystal that really has none."], "structure": {"cell": {"a": 8.878, "b": 6.058, "c": 5.126, "beta": 101.91}, "sites": [["Np", "2a", 0, 0, 0], ["Nb", "4i", 0.3282, 0, 0.5225], ["O", "4i", 0.1352, 0, 0.7842], ["O", "4i", 0.4414, 0, 0.2602], ["O", "8j", 0.1606, 0.2076, 0.2983]], "relaxed_in": "r²SCAN", "before_relaxation": {"source": "a calculated one from the Alexandria database", "space_group": "C2/m", "cell": {"a": 8.852, "b": 6.217, "c": 5.202, "beta": 102.58}, "sites": [["Np", "2a", 0, 0, 0], ["Nb", "4i", 0.328, 0, 0.5279], ["O", "4i", 0.143, 0, 0.7926], ["O", "4i", 0.4396, 0, 0.2594], ["O", "8j", 0.1567, 0.2051, 0.3001]]}}, "values": {"formation_energy_eV_per_atom": -2.902, "energy_above_hull_meV_per_atom": 17, "cohesive_energy_eV_per_atom": 6.53, "band_gap_eV": 1.38, "gap_is_direct": false, "least_direct_gap_eV": 1.41, "density_g_per_cm3": 6.78, "volume_Å3_per_atom": 12.26, "magnetic_order": "antiferromagnetic", "kind_of_order_is_decided_in_this_method": true, "net_moment_μB_per_formula_unit": 0.0, "formation_energy_with_spin_orbit_eV_per_atom": -2.917, "band_gap_with_spin_orbit_eV": 1.09, "dimensions_of_bonding": 3, "is_polar": false, "nearest_neighbours_Å": {"Np–O": 1.79, "Nb–O": 1.84}, "neighbours": {"Np": "6 O (2 at 1.79 and 4 at 2.25 Å, the nearest two 180° apart)", "Nb": "7 O (6 at 1.84 to 2.12 and 1 at 2.38 Å)", "O1": "1 Np at 1.79 Å and 1 Nb at 2.38 Å", "O2": "2 Nb at 1.84 and 2.12 Å (103° apart)", "O3": "2 Nb at 1.99 and 2.10 Å and 1 Np at 2.25 Å"}, "shortest_distances_of_other_pairs_Å": {"Nb–Nb": 3.11, "Np–Nb": 3.53}, "lowest_mixture_of_other_formulas": [{"formula": "Nb2O5", "space_group": "C2/c", "share_of_atoms": 0.636, "formation_energy_eV_per_atom": -2.889, "structure_is_from": "the Materials Project"}, {"formula": "NpO3", "space_group": "I4/mcm", "share_of_atoms": 0.364, "formation_energy_eV_per_atom": -2.971, "structure_is_by_analogy": true}], "energy_above_that_mixture_meV_per_atom": 17}, "notes_on_the_results": {"notes": ["The lowest orders that were compared lie within 1 meV per magnetic atom of each other, so in this method the crystal would order only below about 10 K, if at all, unless other pairs of spins couple more strongly.", "Through its 6 O, Np shares edges with 2 Nb, and corners with 6 Nb. Through its 7 O, Nb shares edges with 1 Np and 3 Nb, and corners with 3 Np."]}, "run_times": {"relaxation_and_ground_state": ["The learned potential PET-OMat, first guess at the structure, which DFT may not use (11 atoms): 8 s on 4 vCPUs (AMD EPYC).", "r²SCAN single point, 8 runs: from 4 s (11 atoms, 72 k-points, light settings) to 41 s (11 atoms, 72 k-points, spin-polarised) on 4 vCPUs, summing to 2.9 min.", "r²SCAN single point, 11 runs (spin-polarised): from 10 s (22 atoms, 40 k-points, light settings) to 1.9 min (22 atoms, 144 k-points) on 16 vCPUs, summing to 6.2 min.", "r²SCAN relaxation (11 atoms, 72 k-points, spin-polarised, 10 steps): 59 s on 16 vCPUs (Intel Xeon).", "r²SCAN single point with band energies, 3 runs (22 atoms, spin-polarised): from 10 s (24 k-points, bands at 12 k-points) to 67 s (144 k-points, bands at 75 k-points) on 16 vCPUs, summing to 96 s.", "r²SCAN+SOC single point with band energies, 2 runs (22 atoms, 24 k-points): 1.9 min (bands at 12 k-points) and 16 min (with a search for the band edges over many further k-points) on 16 vCPUs (Intel Xeon).", "Together these used 7.2 vCPU-hours."]}}